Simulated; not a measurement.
{"formula": "Mg2Cu3Si", "space_group": "P6_3/mmc", "property": "dilute substitutional solute", "of": {"solute": "B", "on_the_site_of": "Si"}, "method": {"name": "r²SCAN supercell, relaxed in a fixed cell and corrected for its strain", "program": "dft", "known_error": "In pure non-magnetic metals, plain r²SCAN missed 22 measured heats of solution by 0.13 eV on average and up to 0.5, 32 changes of volume by 0.6 Å³ and up to 3.8, with transition metals' the worst, and 18 bindings with a vacancy by 0.07 eV and up to 0.2, and all three heats at saturation were 0.3 to 0.7 eV too high; no compound was checked."}, "notes": ["One atom of B took the place of one of Si in a supercell of 48 atoms that repeats every 9.3 Å, and the atoms were relaxed in the fixed cell."], "structure": {"cell": {"a": 4.977, "c": 7.821}, "sites": [["Mg", "4f", "1/3", "2/3", 0.0607], ["Cu", "6h", 0.8316, 0.6632, 0.25], ["Si", "2a", 0, 0, 0]], "relaxed_in": "r²SCAN", "starting_structure": "a calculated one from the Materials Project"}, "values": {"replaces": "Si", "heat_of_solution_from_its_element_eV": 0.79, "chemical_potential_of_the_replaced_atom_for_that_heat_from_its_element_eV": -0.85, "heat_of_solution_at_saturation_eV": 1.03, "change_of_volume_Å3_per_solute_atom": -8.7}, "ground_state": {"method": "r²SCAN", "program": "dft", "energy_above_hull_meV_per_atom": 0, "magnetic_order": "none"}, "notes_on_the_results": {"notes": ["Its heat of solution on Si is 0.79 eV, counted from α-rhombohedral B (space group R-3m). That is for the growth of the host that favours the solute most, with a chemical potential, counted from the element at 0 K, of −0.85 eV for Si, in equilibrium with solid MgCu₂ from the Materials Project and solid Mg₂Cu from the Materials Project. At saturation the heat on Si is 1.03 eV, with chemical potentials, counted from the elements at 0 K, of −0.16 eV for B and −0.77 eV for Si, in equilibrium with solid MgCu₂ from the Materials Project and solid MgB₂ from the Materials Project. The higher the heat at saturation, the less dissolves there. The other elements' sites weren't calculated, and may be cheaper.", "Relaxing moves the nearest atoms: 6 Cu by 0.12 Å inwards; 6 Mg by 0.03 Å inwards. The B stays on the site, and as nearest neighbours has 6 Cu at 2.32 Å and 6 Mg at 2.88 Å. By the cell's stress and the host's bulk modulus, each atom of B would shrink the crystal by 8.7 Å³, or 62% of a mean atom's volume. For the fixed cell's strain, 0.03 eV has been taken off its energy there. For a large misfit, larger cells changed the heats by up to 0.2 eV in our three tests, and may change them by more. This state has no moments, and no run started with one on the solute.", "No site between the atoms was calculated, and B usually prefers one in a metal. The cell was relaxed again after the B had been pushed 0.3 Å off its place, so that no symmetry could hold it. That gained no more than 0.02 eV. A lower form may still have been missed. Zero-point motion and the entropy of vibrations are left out."]}, "run_times": {"this_property": ["Choice of a supercell: 3 s on 16 vCPUs (AMD EPYC).", "r²SCAN single point (12 atoms, 960 k-points): 2.8 min on 4 vCPUs (Intel Xeon Platinum 8488C).", "r²SCAN single point, 4 runs: from 34 s (12 atoms, 960 k-points) to 93 s (48 atoms, 240 k-points) on 16 vCPUs, summing to 4.3 min.", "r²SCAN relaxation in a fixed cell, 3 runs (48 atoms, 3×3×3 k-mesh): from 32 s (4 steps) to 68 s (5 steps) on 16 vCPUs (Intel Xeon), summing to 2.4 min.", "Together these used 2.0 vCPU-hours.", "Its runs, timed or not, include those on the perfect crystal, but not any shared ones behind its elements' energies and its competing phases."]}}